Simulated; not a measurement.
{"formula": "Ba5SrLa2Fe4O15", "space_group": "Cc", "property": "orbital make-up of the electronic states", "method": {"name": "r²SCAN+U (U = 2.5 eV on Fe), with Löwdin's projections of the states", "program": "our DFT code", "known_error": "In our tests on eleven compounds of Cr to Ni, VASP's U, which acts on other orbitals than our DFT code's, gave the d states 1 to 9 points more of the valence edge, in one made the lowest empty state another band's, and moved the d states' centre up by up to 0.4 eV and the anion's p down by up to 0.6 in the five where those were compared, while another choice of orbitals often changes a share by 10 to 60% of itself."}, "notes": ["Our DFT code projects the states on free atoms' orbitals, made orthogonal by Löwdin's method, and our own script averages over energy, so counts and shares are approximate.", "A shell's centre is the mean energy of the middle 80% of its filled states, over all its element's atoms, and its marks are the means around their 10% and 90% points. Its count includes its share of the bonds, so a formally empty shell has one too.", "What a shell has below the lowest energy that is counted, as in the 2s bands of N, O and F, is left out, so its count can be short.", "Energies are from the valence-band top, and states are counted down to −12 eV, or −17 for Ba 5p. A shell may have gaps between its marks, so its centre is a mean and needn't be a level. Weight in a distant band can pull a mark far out, and the centre too.", "The U lowers the filled states of the shell that it acts on and raises the empty ones, so these figures depend on its size.", "The shares of the highest filled and the lowest empty state are means over any states that are degenerate with them. Those within 0.3 eV can differ, since a flatter band nearby can outweigh that state.", "The rest of the states lies in shells that aren't named, such as most elements' outer s, or in no orbital, as between the atoms. Most metals' empty p shells aren't projected on, so their neighbours' counts and shares take in part of that weight.", "The empty d shells of Ba and Sr are projected on for the shares, and not for the counts.", "The d shells of Ba, Sr and La are wide enough to take in part of the neighbours' states, so their weight in the filled states can be too high.", "The f shell of La is empty in the free atom, so its count is mixed in from other states, and its weight in the filled states depends much on the projection.", "These states are calculated without spin–orbit coupling, which would split Ba 5p.", "The remaining notes are on the crystal's structure and ground state.", "In our tests on oxides, the gap in r²SCAN with a U missed measured ones by 0.5 eV on average, and was about as often too wide as too narrow.", "r²SCAN+U can choose the wrong magnetic order, or give one to a crystal that really has none."], "caution": "The crystal's structure or ground state is in some doubt; see the notes after the results.", "values": {"filled_shells": {"Ba 5p": {"electrons_per_atom": 5.9, "centre_eV": -11.26, "lower_mark_eV": -11.6, "upper_mark_eV": -10.4}, "La 5d": {"electrons_per_atom": 1.2, "centre_eV": -2.66, "lower_mark_eV": -5.2, "upper_mark_eV": -1.2}, "La 4f": {"electrons_per_atom": 0.2, "centre_eV": -1.74, "lower_mark_eV": -3.6, "upper_mark_eV": -0.5}, "Fe 3d": {"electrons_per_atom": 5.8, "centre_eV": -4.92, "lower_mark_eV": -6.0, "upper_mark_eV": -1.1}, "O 2p": {"electrons_per_atom": 5.2, "centre_eV": -1.94, "lower_mark_eV": -4.0, "upper_mark_eV": -0.6}}, "shares_within_0.3_eV_of_the_valence_band_top_percent": {"O 2p": 76, "Fe 3d": 16, "Ba 5d": 1, "La 5d": 1, "La 4f": 1, "Sr 4d": 1, "the rest": 4}, "shares_within_0.3_eV_of_the_conduction_band_bottom_percent": {"Fe 3d": 79, "O 2p": 9, "Ba 5d": 3, "La 5d": 3, "La 4f": 1, "Sr 4d": 1, "the rest": 2}, "shares_of_the_highest_filled_state_percent": {"O 2p": 81, "Fe 3d": 14, "the rest": 4}, "shares_of_the_lowest_empty_state_percent": {"Fe 3d": 64, "La 5d": 11, "O 2p": 9, "Ba 5d": 8, "La 4f": 1, "the rest": 6}, "other_spins_edge_below_the_valence_band_top_eV": 0.04, "other_spins_edge_above_the_conduction_band_bottom_eV": 0.12, "top_and_bottom_have_opposite_spins": true}, "structure": {"cell": {"a": 11.837, "b": 20.487, "c": 7.054, "beta": 90.23}, "sites": [["Ba", "4a", 0, -0.0003, 0], ["Ba", "4a", 0.0066, 0.175, 0.1577], ["Ba", "4a", 0.0013, 0.3317, 0.4718], ["Ba", "4a", 0.2381, 0.4131, 0.1638], ["Ba", "4a", 0.2568, 0.0914, 0.6551], ["Sr", "4a", 0.2854, 0.2411, 0.3252], ["La", "4a", 0.2207, 0.2635, 0.8238], ["La", "4a", 0.4947, 0.0215, 0.3269], ["Fe", "4a", 0.2313, 0.4143, 0.6601], ["Fe", "4a", 0.2654, 0.0916, 0.1546], ["Fe", "4a", 0.4986, 0.1672, 0.5142], ["Fe", "4a", 0.5022, 0.3212, 0.1586], ["O", "4a", 0.0032, 0.251, 0.8314], ["O", "4a", 0.1231, 0.2938, 0.1554], ["O", "4a", 0.126, 0.3776, 0.836], ["O", "4a", 0.1324, 0.2019, 0.527], ["O", "4a", 0.1269, 0.4654, 0.5225], ["O", "4a", 0.136, 0.0591, 0.2661], ["O", "4a", 0.2368, 0.1662, 0.0089], ["O", "4a", 0.2766, 0.3399, 0.53], ["O", "4a", 0.3437, 0.4648, 0.7671], ["O", "4a", 0.3534, 0.0302, 0.0221], ["O", "4a", 0.3714, 0.309, 0.0111], ["O", "4a", 0.3755, 0.1233, 0.3309], ["O", "4a", 0.3785, 0.2077, 0.6652], ["O", "4a", 0.5148, 0.4027, 0.2694], ["O", "4a", 0.4973, 0.0832, 0.6599]], "relaxed_in": "r²SCAN+U (U = 2.5 eV on Fe)", "starting_structure": "a calculated one from the Materials Project"}, "ground_state": {"method": "r²SCAN+U", "program": "our DFT code", "energy_above_hull_meV_per_atom": 0, "magnetic_order": "ferrimagnetic", "kind_of_order_is_decided_in_this_method": false}, "notes_on_the_results": {"notes": ["The highest energy at which Ba 5p holds most of the states is −10.25 eV, and the next band begins 4.05 eV above that.", "The remaining notes are on the crystal's structure and ground state.", "The magnetic order is undecided, since the lowest states are too close to rank with confidence.", "The gap depends on the order: in r²SCAN+U and on the same k-points, another state, with opposed spins and no net moment, has a gap that is 0.14 eV wider."]}, "run_times": {"this_property": ["Our DFT code, r²SCAN+U single point with density of states, 2 runs (54 atoms, 36 k-points, 288-point k-mesh for the density of states, spin-polarised): 21 to 26 min each on 16 vCPUs (AMD EPYC).", "Of these, the runs added for the analysis of the shells (methods run: r²SCAN+U) used 6.9 vCPU-hours.", "Of these, the runs added for the analysis of the band edges (methods run: r²SCAN+U) used 5.6 vCPU-hours.", "A calculation may also rest on runs that weren't added for it."]}}